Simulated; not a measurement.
{"formula": "ScAuSb2", "space_group": "Cm", "property": "optical response and colour of a metal", "method": {"name": "r²SCAN", "program": "dft", "known_error": "In our tests on 21 metals, its reflectance near 633 nm missed the measured one by 4 percentage points in the median, but by 19 to 28 in copper, TiN and AuAl₂, and in an earlier test by 38 in VN."}, "notes": ["The spectrum is that of independent particles, without local fields or spin–orbit coupling. The free electrons' damping isn't calculated, but taken as 0.1 eV. The transitions between bands are smeared by 0.1 eV, and their lifetimes, which would smooth peaks and dips, are left out.", "A reflectance is a flat surface's at normal incidence, and the colour is that of its mirror reflection in daylight. They and ε are means over polarisations. The film is free-standing and has that mean ε, and the sunlight is AM1.5G. The sphere is far smaller than the wavelength, and a value for a range is a mean over photon energy.", "r²SCAN puts the filled d bands of Au too high, so any transitions from them begin too low, in a true metal by some tenths of an eV.", "The lowest plasmon is taken as the first energy at which ε₁ rises through zero with an ε₂ under 2, or under 5 if that zero is sharp. The strongest peak of energy loss can lie far higher. Over 8 eV ε₁ often grazes zero, so the plasmon can be many eV wide, and another zero could have counted. Its energy hasn't been tested against measurement."], "structure": {"cell": {"a": 10.929, "b": 3.931, "c": 4.31, "beta": 96.47}, "sites": [["Sc", "2a", 0, 0, 0], ["Au", "2a", 0.1891, 0, 0.5341], ["Sb", "2a", 0.4447, 0, 0.4826], ["Sb", "2a", 0.7234, 0, 0.0349]], "relaxed_in": "r²SCAN", "starting_structure": "a calculated one from the Alexandria database"}, "values": {"unscreened_plasma_energy_of_free_electrons_eV": 5.6, "least_unscreened_plasma_energy_over_polarisations_eV": 5.04, "polarisation_of_plasmon_and_onset": "in the direction in which the crystal conducts best", "lowest_plasmon_eV": 15.3, "interband_onset_eV": null, "reflectance_percent": {"450 nm": 52, "550 nm": 59, "633 nm": 63, "650 nm": 63}, "permittivity_at_633_nm": {"ε1": -8.7, "ε2": 22}, "interband_ε2": {"0.5 eV": 60, "0.75 eV": 43, "1 eV": 33, "1.25 eV": 30, "1.5 eV": 27, "2 eV": 20, "3 eV": 14, "5 eV": 7.2}, "plasmonic_quality_−ε1/ε2_at_633_nm": 0.4, "colour_CIELAB": {"L*": 81, "a*": 1, "b*": 6, "C*": 7}, "sunlight_absorbed_by_an_opaque_piece_percent": 36, "daylight_through_a_10_nm_film_percent": 24, "width_of_hyperbolic_range_eV": 0.0, "absorption_of_a_small_sphere_in_water_um2_per_um3": {"400 to 700 nm": 16, "700 to 1350 nm": 4.5}, "mean_interband_ε2_from_800_to_2500_nm": 37}, "ground_state": {"method": "r²SCAN", "program": "dft", "energy_above_hull_meV_per_atom": 98, "magnetic_order": "none"}, "notes_on_the_results": {"notes": ["The free electrons' plasma energy is 5.60 eV (6.0 along b, 5.7 at 23° from c and 5.0 at 17° from a). The plasmon is given for light polarised in the direction in which the crystal conducts best. With the transitions between bands, the lowest plasmon lies at 15.30 eV, where that polarisation's ε₁ rises through zero and ε₂, with the free electrons' part, is 0.63.", "Up to 8 eV, the mean ε₂ of the transitions between bands has a local peak of 64 at 0.4 eV. For light polarised in the direction in which the crystal conducts best, the ε₂ of the transitions between bands is already over 1 at 0.3 eV, the lowest energy that is looked at, so no onset is given. A clear window, in which it stays under 1 just above the plasmon, is looked for only where the plasmon lies under 5 eV.", "At 633 nm, by axis, ε is −15 + 26i at 29° from a, −9.1 + 20i along b and −1.9 + 18i at 23° from c. Depending on the polarisation, the reflectance runs from 56 to 69%, a contrast of 13 points.", "The absorption of a small sphere of it in water has no strong, clear peak between 0.5 and 5 eV, but rises to 75 μm² per μm³ by 5 eV. The sphere's plasmon needs ε₁ near −3.5 and a small ε₂.", "From 1.03 eV to 1.71 eV, ε₁ is negative for one polarisation and positive for another, and that is the widest of several such stretches. But to count as hyperbolic it has to be larger in size than ε₂ in both, and no such range is 0.05 eV wide. Within that stretch it comes nearest at 1.24 eV, where ε is −19 + 31i along b and 4.9 + 31i at 17° from a."]}, "run_times": {"this_property": ["r²SCAN single point with independent-particle optics (4 atoms, 672 k-points, 336-point k-mesh for the optics, 64 bands, k·p interpolation between the k-points): 56 s on 4 vCPUs (Intel Xeon)."]}}